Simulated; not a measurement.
{"formula": "(NH4)3(HSO4)(SO4)", "space_group": "C2", "property": "relaxed structure and formation energy", "method": {"name": "r²SCAN+rVV10", "program": "dft", "known_error": "On molecular and organic crystals with hydrogen in our tests, none with a Hubbard U, it put 14 formation energies 0.1 eV per atom below their measured enthalpies, and made volumes 5% too small, on average. Its competing phases and elements may have used any of our builds. Put on one zero, their energies agreed within 0.13 meV per atom in nine of ten, but about one magnetic run in fifty ended in another state."}, "notes": ["The hull is built from a list of measured and predicted phases of these elements, in the same method. Most of those were relaxed by a learned potential and then loosely by DFT, which in a few left the potential's cell as it was.", "The formation energy leaves out zero-point energy, which matters with so much hydrogen, and in our tests those of compounds rich in N–H bonds lay 0.06 to 0.19 eV per atom below their measured enthalpies.", "The cohesive energy is relative to free atoms, and not to free molecules.", "A label such as N1 counts that element's sites, in the structure's order.", "In a crystal of molecules, the gap in r²SCAN+rVV10 was typically 35 to 45% narrower than by G₀W₀ in our tests."], "caution": "Some of these results are doubtful; see the notes after them.", "values": {"formation_energy_eV_per_atom": -0.961, "energy_above_hull_meV_per_atom": 13, "cohesive_energy_eV_per_atom": 3.8, "band_gap_eV": 5.68, "gap_is_direct": false, "least_direct_gap_eV": 5.7, "density_g_per_cm3": 1.86, "volume_Å3_per_atom": 8.47, "magnetic_order": "none", "dimensions_of_bonding": 0, "is_polar": true, "nearest_neighbours_Å": {"N–H": 1.02, "H–O": 1.04, "S–O": 1.45}, "neighbours": {"N1, N2, N3 and N4": "4 H at 1.02 to 1.04 Å", "H1": "1 N at 1.02 Å, facing 1 O at 2.31 Å (N–H···O 123°)", "H2, H4, H5, H6, H7, H8, H9 and H10": "1 N at 1.03 to 1.04 Å, facing 1 O at 1.78 to 1.87 Å (N–H···O 165 to 175°)", "H3, H11 and H13": "1 N at 1.02 Å, facing 1 O at 2.02 to 2.20 Å (N–H···O 130 to 154°)", "H12": "1 O at 1.04 Å, facing 1 O at 1.46 Å (O–H···O 170°)", "S1 and S2": "4 O at 1.45 to 1.58 Å", "O1, O2, O3, O5, O6 and O7": "1 S at 1.45 to 1.49 Å", "O4": "1 H at 1.46 Å (bonded to another atom) and 1 S at 1.53 Å", "O8": "1 H at 1.04 Å and 1 S at 1.58 Å"}, "lowest_mixture_of_other_formulas": [{"formula": "(NH4)2SO4", "space_group": "Pna2_1", "share_of_atoms": 0.769, "formation_energy_eV_per_atom": -0.92, "structure_is_from": "the Materials Project"}, {"formula": "NH4(H2SO4)(HSO4)", "space_group": "P2_1/c", "share_of_atoms": 0.231, "formation_energy_eV_per_atom": -1.121, "structure_is_from": "the Materials Project"}], "energy_above_that_mixture_meV_per_atom": 5}, "measured": ["Measured on (NH4)3H(SO4)2 (C2/c): density 1.831 g/cm³.", "Measured on (NH4)3H(SO4)2 (letovicite, C2/c): density 1.83 g/cm³.", "Measured on (NH4)3H(SO4)2 (letovicite, triclinic, C2/c): density 1.82 g/cm³ (calculated from X-ray cell).", "Measured on (NH4)3H(SO4)2 (C2/c): formation enthalpy -2207 kJ/mol (298 K).", "Measured on (NH4)3H(SO4)2 (C2/c): formation enthalpy -2207 kJ/mol, or -0.8798 eV/atom (298 K).", "Measured on (NH4)3H(SO4)2 (C2/c): formation enthalpy -0.8798 eV/atom (298 K).", "Measured on H13S2N3O8 (P-1): volume 8.55 Å³/atom (120 K, diffraction).", "Measured on H13S2N3O8 (P-1): volume 8.59 Å³/atom (126 K, diffraction)."], "structure": {"cell": {"a": 15.013, "b": 5.769, "c": 10.251, "beta": 96.96}, "sites": [["N", "2a", 0, 0, 0], ["N", "2b", 0, 0.4684, 0.5], ["N", "4c", 0.1313, 0.9989, 0.3592], ["N", "4c", 0.1996, 0.5139, 0.8907], ["H", "4c", 0.0256, 0.8957, 0.9333], ["H", "4c", 0.0494, 0.37, 0.5523], ["H", "4c", 0.0296, 0.5672, 0.4348], ["H", "4c", 0.0503, 0.1049, 0.0452], ["H", "4c", 0.0655, 0.966, 0.373], ["H", "4c", 0.1435, 0.916, 0.2734], ["H", "4c", 0.138, 0.1758, 0.3507], ["H", "4c", 0.1795, 0.6841, 0.8825], ["H", "4c", 0.1703, 0.4343, 0.9652], ["H", "4c", 0.1802, 0.4293, 0.8034], ["H", "4c", 0.173, 0.9361, 0.4376], ["H", "4c", 0.2271, 0.4341, 0.3465], ["H", "4c", 0.2324, 0.0056, 0.0888], ["S", "4c", 0.0976, 0.5184, 0.1785], ["S", "4c", 0.1369, 1.0198, 0.6911], ["O", "4c", -0.0001, 0.5309, 0.8357], ["O", "4c", 0.0521, 0.9293, 0.6276], ["O", "4c", 0.139, 0.7319, 0.1333], ["O", "4c", 0.1314, 0.4901, 0.3242], ["O", "4c", 0.1507, 0.9903, 0.8332], ["O", "4c", 0.1308, 0.314, 0.1101], ["O", "4c", 0.153, 0.2598, 0.6513], ["O", "4c", 0.2084, 0.8667, 0.63]], "relaxed_in": "r²SCAN+rVV10", "before_relaxation": {"source": "a calculated one from the Materials Cloud three-dimensional crystals database, as copied in the data set Massive Atomic Diversity", "space_group": "C2", "cell": {"a": 15.403, "b": 5.96, "c": 10.641, "beta": 90.77}, "sites": [["N", "2a", 0, 0, 0], ["N", "2b", 0, 0.3215, 0.5], ["N", "4c", 0.1454, 0.9087, 0.3622], ["N", "4c", 0.2001, 0.4963, 0.8901], ["H", "4c", 0.0257, 0.9035, 0.9293], ["H", "4c", 0.0362, 0.2139, 0.5583], ["H", "4c", 0.0416, 0.4125, 0.4436], ["H", "4c", 0.0494, 0.1019, 0.0368], ["H", "4c", 0.113, 0.8833, 0.4465], ["H", "4c", 0.1197, 0.8135, 0.286], ["H", "4c", 0.1406, 0.0792, 0.3409], ["H", "4c", 0.1658, 0.6431, 0.8674], ["H", "4c", 0.176, 0.4241, 0.9729], ["H", "4c", 0.1923, 0.3812, 0.8161], ["H", "4c", 0.2098, 0.8602, 0.3731], ["H", "4c", 0.2144, 0.3664, 0.3369], ["H", "4c", 0.2354, 0.0414, 0.0991], ["S", "4c", 0.0873, 0.43, 0.1868], ["S", "4c", 0.1509, 0.9805, 0.6922], ["O", "4c", 0.005, 0.3783, 0.8104], ["O", "4c", 0.0748, 0.9476, 0.6084], ["O", "4c", 0.1064, 0.6661, 0.1534], ["O", "4c", 0.1255, 0.3881, 0.3198], ["O", "4c", 0.1342, 0.9142, 0.8226], ["O", "4c", 0.135, 0.2749, 0.0998], ["O", "4c", 0.1864, 0.2102, 0.6833], ["O", "4c", 0.2203, 0.8177, 0.6377]]}}, "notes_on_the_results": {"notes": ["DFT reaches this structure both by itself and after a learned potential has taken the relaxation's first steps. No distortion of lower symmetry was looked for, except any that an order of spins or orbitals brings, so the crystal may be unstable against one.", "The crystal's relaxation moved far from the starting structure.", "The strongest bonds, judged by their lengths, form separate HSO₄, NH₄ and SO₄ groups, and the shortest contact between those is H–O at 1.46 Å. Between atoms other than H it is O–O at 2.50 Å.", "The formation energy is relative to N₂ molecules, H₂ molecules, orthorhombic S₈ and O₂ molecules.", "The crystal lies 13 meV per atom above another structure of this formula, in space group P-1. That structure has a formation energy of −0.974 eV per atom and 8.3 Å³ per atom, and is listed with 104 atoms in its primitive cell. It is made of separate HSO₄, NH₄ and SO₄ groups with the same bonds as the crystal's. On its own mesh of k-points, that structure's gap is 6.0 eV in r²SCAN+rVV10. The Materials Project or the COD lists a sample in that space group.", "No moments survive from a start with parallel spins.", "The band gap is indirect, from the zone-boundary point k = (1, 0, −0.5) to Γ. The least direct gap lies at Γ. Here k is in the reciprocal axes of the conventional cell."]}, "run_times": {"relaxation_and_ground_state": ["The learned potential PET-MAD, first guess at the structure, which DFT may not use (52 atoms): 47 s on 4 vCPUs (AMD EPYC).", "r²SCAN+rVV10 single point, 2 runs (52 atoms, 24 k-points, spin-polarised): 16 to 19 s each on 16 vCPUs (AMD EPYC).", "r²SCAN+rVV10 relaxation, 5 runs (52 atoms): from 8 s (16 k-points, 2 steps) to 32 s (24 k-points, 14 steps) on 16 vCPUs (AMD EPYC), summing to 1.7 min.", "r²SCAN+rVV10 single point with band energies, 2 runs (52 atoms, 24 k-points): 13 s (bands at 35 k-points) and 29 s (bands at 64 k-points) on 16 vCPUs (AMD EPYC).", "Together these used 51 vCPU-minutes."]}}